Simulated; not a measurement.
{"formula": "Rb2AgScI6", "space_group": "Fm-3m", "property": "electric field gradients and quadrupole couplings", "method": {"name": "r²SCAN+rVV10", "program": "dft", "known_error": "In our tests on 74 crystals, 83 quadrupole couplings of various elements lay typically 10% from the measured ones, and within 25% four times in five, though small ones can be far off."}, "notes": ["The gradients are for atoms at rest. Vzz is the tensor's principal value of largest size. A coupling is the size of eQVzz/h, for the isotope's tabulated quadrupole moment Q (Stone, IAEA, INDC(NDS)-0833, 2021).", "Spin–orbit coupling is left out, which can move the gradients at and beside I. In our tests it moved some heavy elements' by next to nothing, and Bi's in Bi₂Se₃ by over half.", "The remaining notes are on the crystal's structure and ground state.", "r²SCAN+rVV10 puts Cu's and Ag's filled d levels too high, so such a compound's gap is typically 1 to 2 eV too narrow, and can close.", "With spin–orbit coupling a gap in r²SCAN+rVV10 is usually too narrow, so it needn't be nearer the real one than the gap without."], "values": {"sites": {"Rb": {"Vzz_1e21_V_per_m2": 0.0}, "Ag": {"Vzz_1e21_V_per_m2": 0.0}, "Sc": {"Vzz_1e21_V_per_m2": 0.0}, "I": {"Vzz_1e21_V_per_m2": 27.3, "asymmetry": 0.0, "Vzz_axis": "along ⟨100⟩ (along its bonds to Ag and Sc)", "isotope": "127I", "quadrupole_coupling_size_MHz": 454, "highest_NQR_line_MHz": 136}}}, "structure": {"cell": {"a": 11.677}, "sites": [["Rb", "8c", 0.25, 0.25, 0.25], ["Ag", "4a", 0, 0, 0], ["Sc", "4b", 0.5, 0.5, 0.5], ["I", "24e", 0.2542, 0, 0]], "relaxed_in": "r²SCAN+rVV10", "starting_structure": "a calculated one from the Open Quantum Materials Database"}, "ground_state": {"method": "r²SCAN+rVV10", "program": "dft", "energy_above_hull_meV_per_atom": 41, "magnetic_order": "none"}, "notes_on_the_results": {"notes": ["Among the atoms of I, Vzz lies along 3 different directions.", "By Löwdin's projections, I's p orbital along the axis of Vzz holds 1.71 electrons, and the two across it 1.90 each on average. These counts move charge from anions to cations, so they compare only between sites with like neighbours, and to about 0.03 electron. In our tests an imbalance of under 0.2 electron followed the gradient poorly."]}, "run_times": {"this_property": ["r²SCAN+rVV10 single point with electric field gradients (10 atoms, 5×5×5 k-mesh): 17 s on 4 vCPUs (Intel Xeon).", "r²SCAN+rVV10 single point (10 atoms, 5×5×5 k-mesh): 22 s on 4 vCPUs (Intel Xeon).", "Together these used 2.6 vCPU-minutes."]}}